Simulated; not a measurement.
{"formula": "HfO2", "space_group": "Pca2_1", "property": "phonon-limited carrier mobility", "of": {"carriers": "holes"}, "method": {"name": "Iterated Boltzmann equation with all phonons and electron–phonon matrix elements in PBEsol at the structure given, dipoles and quadrupoles included, on bands that our own script fitted to HSE06's, with spin–orbit coupling in the bands but not in the permittivities", "program": "ABINIT 10.8.3, and our DFT code for HSE06's bands", "known_error": "It leaves out defects, dopants, polarons and two-phonon scattering, and our tests, in which ten mobilities came out 0.7 to 3.2 times those measured, had no carriers as slow as these."}, "notes": ["The conductivity mass is the harmonic mean over three axes.", "Values without an axis are means over directions.", "The acoustic phonons' share is that of the resistivity's mean over directions, on the coarser mesh of wavevectors.", "The remaining notes are on the crystal's structure and ground state.", "The gap in r²SCAN is typically 20 to 30% too narrow, by our tests."], "values": {"drift_mobility_300K_cm2_per_V_s": 8.6, "drift_mobility_by_axis_300K_cm2_per_V_s": {"a": 15, "b": 3.5, "c": 6.9}, "weighted_mobility_300K_cm2_per_V_s": 35, "diffusion_coefficient_300K_cm2_per_s": 0.22, "momentum_relaxation_time_300K_fs": 9.9, "acoustic_branches_share_of_resistance_to_nearest_5_percent": 15, "conductivity_mass_300K_in_electron_masses": 2.0, "conductivity_mass_by_axis_300K_in_electron_masses": {"a": 1.1, "b": 5.5, "c": 2.6}, "density_of_states_mass_of_all_valleys_300K_in_electron_masses": 2.5, "effective_density_of_states_300K_1e19_per_cm3": 10, "modelled_seebeck_coefficient_at_1e18_per_cm3_300K_microvolt_per_K": 570, "modelled_highest_power_factor_300K_microwatt_per_cm_K2": 3.9, "electronic_permittivity": 4.4, "static_permittivity": 23.4, "highest_phonon_energy_meV": 96}, "structure": {"cell": {"a": 5.247, "b": 5.031, "c": 5.06}, "sites": [["Hf", "4a", 0.0325, 0.233, 0], ["O", "4a", 0.133, 0.43, 0.3602], ["O", "4a", 0.2321, 0.9611, 0.7499]], "relaxed_in": "r²SCAN", "starting_structure": "a calculated one from the Materials Project"}, "ground_state": {"method": "r²SCAN", "program": "our DFT code", "energy_above_hull_meV_per_atom": 20, "magnetic_order": "none"}, "notes_on_the_results": {"notes": ["Of the holes, 93% lie in one valley at Γ and 7% in two valleys near k = (0.1, 0.5, 0) in the cell's reciprocal vectors (101 meV further from the gap). The valleys' places and number are PBEsol's. HSE06 can misplace one valley against another by 0.1 eV, which could change the mobility severalfold. The band nearest the gap holds 93% of the holes, and the next bands hold the rest.", "The permittivities are PBEsol's, with its gap widened by 1.77 eV, as much as HSE06 widens it between PBEsol's edges. With so large a part from the lattice, this calculation tends to overstate the static permittivity, sometimes twofold or more. 1/ε∞ − 1/ε₀, together with the polar phonons' energy, sets how strongly those of long wavelength scatter. The polar phonons that scatter most may lie below the highest. At shorter wavelengths the scattering keeps more of PBEsol's own screening.", "The Seebeck coefficient and the power factor are from a model with these carriers alone, in which the conductivity is a power of the energy, fitted to the Boltzmann equation's solution. The power factor is the highest within the doping that the model covers, at about 10²⁰ per cm³. The model leaves out scattering by dopants, screening by their carriers, and phonon drag. It also takes all the valleys as one band. Where some lie a little further from the gap, as here, that can leave the power factor too low, by as much as half. In our tests on 19 samples of seven crystals, within the doping that it covers, the model gave 0.3 to 1.4 times the measured Seebeck coefficients, and typically 0.8 times. It gave 1.2 to 6 times four measured power factors. Whether a crystal with so wide a gap can be doped that far isn't calculated.", "With PBEsol's own bands (conductivity mass 2.1 mₑ) and electronic permittivity (5.0), the mobility would be about the same. With a third as many wavevectors for the carriers, the mobility is 4% higher. That is for the mean. The coarser mesh gives 16 along a, 3.6 along b and 7.1 along c.", "The holes are scattered so strongly that they may be trapped as polarons and hop. Their mobility would then be far lower than the one calculated.", "The remaining notes are on the crystal's structure and ground state.", "The crystal lies 20 meV per atom above another structure of this formula, a measured one (COD 1528988) in space group P2_1/c."]}, "run_times": {"this_property": ["ABINIT, PBEsol search for band valleys with its ground state (12 atoms, bands with spin–orbit coupling): 57 min on 32 vCPUs (Intel Xeon).", "ABINIT, PBEsol DFPT electron–phonon coupling with its ground state and iterative Boltzmann mobilities (12 atoms, 3×3×3 q-mesh, k-meshes up to 26×10×18 near the band edge, bands with spin–orbit coupling): 9.7 h on 60 vCPUs (AMD EPYC)."]}}